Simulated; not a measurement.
{"formula": "VICl", "space_group": "C2/m", "property": "magnetic ground state among collinear orders", "method": {"name": "r²SCAN+U+rVV10 (U = 1 eV on V)", "program": "dft", "known_error": "On oxides and halides with a U in our tests, it told rightly whether a magnet has a net moment or is an antiferromagnet in 158 of 184, missed measured ordered moments by 0.3 μB on average, and gave an order to 10 of 11 that really have none. Its competing phases and elements may have used any of our builds. Put on one zero, their energies agreed within 0.13 meV per atom in nine of ten, but about one magnetic run in fifty ended in another state."}, "notes": ["The moments are spins alone, and a site's is that within a sphere whose radius is about 0.4 of its atom's shortest bond.", "A label such as V1 counts that element's sites, in the structure's order.", "The values with spin–orbit coupling rest on a further run, with no atom moved and the spins started along c. All the others leave it out.", "In our tests on five chlorides and bromides, the gap in r²SCAN with a U was up to 1.5 eV too narrow."], "caution": "Some of these results are doubtful; see the notes after them.", "structure": {"cell": {"a": 13.499, "b": 3.846, "c": 6.546, "beta": 88.86}, "sites": [["V", "2a", 0, 0, 0], ["V", "2d", 0, 0.5, 0.5], ["I", "4i", 0.1324, 0, 0.6576], ["Cl", "4i", 0.408, 0, 0.8365]], "relaxed_in": "r²SCAN+U+rVV10 (U = 1 eV on V)", "starting_structure": "a calculated one from the Alexandria database"}, "values": {"magnetic_order": "antiferromagnetic", "kind_of_order_is_decided_in_this_method": true, "net_moment_μB_per_formula_unit": 0.0, "site_moments_μB": {"V1": [2.53, -2.53], "V2": [2.48, -2.48]}, "with_spin_orbit": {"sizes_of_spin_moments_μB": {"V": 2.51}}, "without_it_on_the_same_k_points": {"sizes_of_spin_moments_μB": {"V": 2.51}}, "list_of_orders": [{"order": "the ground state's order (spins opposed in half of the V1–V2 pairs at 3.83 Å, none of the V1–V1 pairs at 3.87 Å, none of the V2–V2 pairs at 6.61 Å and all of the V1–V1 pairs at 6.98 Å)", "energy_meV_per_magnetic_atom": -15.9}, {"order": "spins opposed in half of the V1–V2 pairs at 3.83 Å, none of the V1–V1 pairs at 3.87 Å, none of the V2–V2 pairs at 6.61 Å and none of the V1–V1 pairs at 6.98 Å", "energy_meV_per_magnetic_atom": -15.9}, {"order": "spins opposed in half of the V1–V2 pairs at 3.83 Å, none of the V1–V1 pairs at 3.87 Å, all of the V2–V2 pairs at 6.61 Å and all of the V1–V1 pairs at 6.98 Å", "energy_meV_per_magnetic_atom": -15.7}, {"order": "spins opposed in all of the V1–V2 pairs at 3.83 Å, none of the V1–V1 pairs at 3.87 Å, none of the V2–V2 pairs at 6.61 Å and none of the V1–V1 pairs at 6.98 Å", "energy_meV_per_magnetic_atom": -11.6}, {"order": "parallel spins", "energy_meV_per_magnetic_atom": 0}]}, "ground_state": {"method": "r²SCAN+U+rVV10", "program": "dft", "energy_above_hull_meV_per_atom": 33}, "notes_on_the_results": {"notes": ["By their coarse meshes of k-points, the list's energies can be several meV off.", "Spins are opposed in half of the V1–V2 pairs at 3.80 Å and in none of the V1–V1 pairs at 3.85 Å.", "This is the lowest state found from 14 collinear starts. The list's distances and energies, per V, are from rougher runs with fewer k-points, on the structure relaxed from parallel spins. With the two compared states relaxed and with the full k-points, this state lies 21 meV per V below parallel spins. The list leaves out further states, from −12.3 up.", "In its magnetic order, a distortion shifts atoms by up to 0.04 Å, which is averaged out in the structure that is given."]}}